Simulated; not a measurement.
{"formula": "Ag2OF3", "space_group": "P-1", "property": "a calculation that gave no result", "of": {"calculation": "a fit to the energies of spin orders", "settings": {"transition": "Néel"}}, "method": {"name": "a fit to the energies of spin orders, for the crystal as relaxed in r²SCAN+rVV10", "program": "The DFT code for the ground state"}, "notes": ["Those differ slightly, which adds to the error of any difference between the runs, and can by itself fail a check.", "The remaining notes are on the crystal's structure and ground state.", "Without a U, the gap in r²SCAN+rVV10 of a compound with moments on an open d shell can be several times too narrow.", "r²SCAN+rVV10 can choose the wrong magnetic order, or give one to a crystal that really has none."], "caution": "The crystal's structure or ground state is in some doubt; see the notes after the results.", "structure": {"cell": {"a": 4.157, "b": 6.611, "c": 6.631, "alpha": 110.39, "beta": 102.48, "gamma": 93.69}, "sites": [["Ag", "2i", 0.3666, 0.1317, 0.1747], ["Ag", "2i", 0.0621, 0.4214, 0.756], ["O", "2i", 0.3991, 0.9836, 0.5505], ["F", "2i", 0.0436, 0.1686, 0.8743], ["F", "2i", 0.4336, 0.5607, 0.2346], ["F", "2i", 0.0761, 0.7016, 0.6779]], "relaxed_in": "r²SCAN+rVV10", "starting_structure": "a calculated one from the Alexandria database"}, "ground_state": {"method": "r²SCAN+rVV10", "program": "dft", "energy_above_hull_meV_per_atom": 43, "magnetic_order": "antiferromagnetic"}, "notes_on_the_results": {"notes": ["The calculation in r²SCAN+rVV10 gave no ordering temperature. The couplings were to be fitted to the energies of collinear orders. 18 runs were made, in cells of up to 24 atoms, of which 12 are left out, for moments that changed their sizes or directions. The k-meshes have 60 to 64 points. That leaves too few to fix the couplings, so there are no values. Spins that turn over or change size with their order don't follow a Heisenberg model.", "The remaining notes are on the crystal's structure and ground state.", "The crystal's relaxation moved far from the starting structure.", "The crystal's strongest bonds, judged by their lengths, formed layers before its relaxation, and now form a three-dimensional network."]}, "run_times": {"this_calculation": ["r²SCAN+rVV10 single point, 27 runs (spin-polarised): from 12 s (12 atoms, 112 k-points) to 53 s (24 atoms, 60 k-points) on 16 vCPUs (AMD EPYC), summing to 13 min.", "r²SCAN+rVV10 single point (24 atoms, 64 k-points, spin-polarised): 52 s on 16 vCPUs (AMD EPYC).", "Together these used 3.8 vCPU-hours."]}}